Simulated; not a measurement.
{"formula": "CaAu2In4", "space_group": "Cmmm", "property": "electric field gradients and quadrupole couplings", "method": {"name": "r²SCAN", "program": "dft", "known_error": "These runs use's own PAW data, which differ from the ground state's."}, "notes": ["The gradients are for atoms at rest. Vzz is the tensor's principal value of largest size. A coupling is the size of eQVzz/h, for the isotope's tabulated quadrupole moment Q (Stone, IAEA, INDC(NDS)-0833, 2021). A site's number counts its element's sites in the structure's order.", "Spin–orbit coupling is left out, which can move the gradients at and beside Au and In. In our tests it moved some heavy elements' by next to nothing, and Bi's in Bi₂Se₃ by over half.", "At Ca, In1 and In2, a coarser mesh of k-points may change the gradient by up to a quarter, or by 0.04 × 10²¹ V/m² where it is small."], "values": {"sites": {"Ca": {"Vzz_1e21_V_per_m2": 1.88, "asymmetry": 0.13, "isotope": "43Ca", "quadrupole_coupling_size_MHz": 1.86, "highest_NQR_line_MHz": 0.397}, "Au": {"Vzz_1e21_V_per_m2": -22.3, "asymmetry": 0.25, "Vzz_axis": "along b (towards a neighbouring Au)", "isotope": "197Au", "quadrupole_coupling_size_MHz": 295, "highest_NQR_line_MHz": 149}, "In1": {"Vzz_1e21_V_per_m2": 3.61, "asymmetry": 0.25, "isotope": "115In", "quadrupole_coupling_size_MHz": 67.3, "highest_NQR_line_MHz": 11.2}, "In2": {"Vzz_1e21_V_per_m2": -5.29, "asymmetry": 0.79, "isotope": "115In", "quadrupole_coupling_size_MHz": 98.7, "highest_NQR_line_MHz": 15.6}}}, "structure": {"cell": {"a": 4.452, "b": 17.736, "c": 4.284}, "sites": [["Ca", "2a", 0, 0, 0], ["Au", "4j", 0, 0.4248, 0.5], ["In", "4i", 0, 0.3153, 0], ["In", "4j", 0, 0.1724, 0.5]], "relaxed_in": "r²SCAN", "starting_structure": "a calculated one from the Alexandria database"}, "ground_state": {"method": "r²SCAN", "program": "dft", "energy_above_hull_meV_per_atom": 119, "magnetic_order": "none"}, "notes_on_the_results": {"notes": ["By Löwdin's projections in the DFT code, Au's d orbitals hold 9.68 electrons, and dxy + dx²−y² − (dxz + dyz)/2 − dz² is +0.01, with z along the axis of Vzz. These counts move charge from anions to cations, so they compare only between sites with like neighbours, and to about 0.03 electron. A positive imbalance makes Vzz more positive, but uneven p orbitals, which aren't counted, often outweigh it.", "The gradient at Au is less sure than the known error says. Those of linear gold(I) were 11 to 38% too small, and those of square-planar gold(III) up to 1.9 mm/s off, most of all where the measured one is near zero."]}, "run_times": {"this_property": ["r²SCAN single point with electric field gradients (7 atoms, 2,376 k-points): 56 s on 4 vCPUs (Intel Xeon).", "r²SCAN single point with electric field gradients on a coarser k-mesh as a check (7 atoms, 1,152 k-points): 36 s on 4 vCPUs (Intel Xeon).", "r²SCAN single point (7 atoms, 512 k-points): 48 s on 4 vCPUs (Intel Xeon).", "Together these used 9.3 vCPU-minutes."]}}